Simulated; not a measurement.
{"formula": "CaGa2S4", "space_group": "Cccm", "property": "elastic stiffness", "method": {"name": "r²SCAN, from the stresses under strains of about 1% with the atoms relaxed, at 0 K", "program": "dft", "known_error": "In our tests of r²SCAN on semiconductors and insulators without moments, the bulk modulus was typically 6% from the measured one (167 crystals), and the shear modulus 4%, mostly too high (57)."}, "notes": ["The constants are the independent ones, in Voigt's notation, with x along a and y in the plane of a and b.", "The first three moduli are a polycrystal's, as Hill's means of Reuss's and Voigt's bounds, and they give the sound speeds and the Debye temperature. The hydrostatic bulk modulus is a single crystal's, in the limit of zero pressure. The minimum conductivity is Cahill's estimate of what vibrations alone would carry in the same solid fully disordered, at high temperature, and isn't the crystal's.", "An elastically stable crystal can still have unstable vibrations.", "The remaining notes are on the crystal's structure and ground state.", "A real form can lie above another if it is made at high pressure or temperature. DFT can also misrank two forms, as r²SCAN puts rutile above anatase, and hcp Co above bcc.", "The gap in r²SCAN is typically 20 to 30% too narrow, by our tests."], "caution": "The crystal's structure or ground state is in some doubt; see the notes after the results.", "values": {"bulk_modulus_GPa": 43.6, "shear_modulus_GPa": 26.2, "young_modulus_GPa": 65.6, "poisson_ratio": 0.25, "elastically_stable": true, "elastic_constants_GPa": {"C11": 138, "C12": 20.6, "C13": 21.0, "C22": 70.5, "C23": 19.9, "C33": 76.1, "C44": 13.7, "C55": 25.1, "C66": 28.6}, "density_g_per_cm3": 3.29, "hydrostatic_bulk_modulus_GPa": 41.9, "bulk_modulus_bounds_GPa": [41.9, 45.3], "shear_modulus_bounds_GPa": [24.1, 28.4], "universal_anisotropy_index": 0.97, "bulk_over_shear_modulus": 1.66, "young_moduli_along_x_y_z_GPa": [129, 63.6, 68.7], "linear_compressibilities_along_x_y_z_per_TPa": [4.29, 10.3, 9.26], "longitudinal_sound_speed_km_per_s": 4.89, "transverse_sound_speed_km_per_s": 2.82, "mean_sound_speed_km_per_s": 3.13, "debye_temperature_K": 332, "minimum_lattice_thermal_conductivity_W_per_m_K": 0.74}, "structure": {"cell": {"a": 6.011, "b": 10.149, "c": 10.18}, "sites": [["Ca", "4a", 0, 0, 0.25], ["Ga", "8l", 0.0016, 0.2663, 0], ["S", "8k", 0.25, 0.25, 0.1697], ["S", "8l", 0.227, 0.9186, 0]], "relaxed_in": "r²SCAN", "starting_structure": "a calculated one from the Materials Project"}, "ground_state": {"method": "r²SCAN", "program": "dft", "energy_above_hull_meV_per_atom": 18, "magnetic_order": "none"}, "notes_on_the_results": {"notes": ["The remaining notes are on the crystal's structure and ground state.", "The crystal lies 18 meV per atom above another structure of this formula, one from the Materials Project in space group Fddd."]}, "run_times": {"this_property": ["r²SCAN relaxation in a fixed cell for the elastic constants, 6 runs (14 atoms, 75 k-points): from 19 s (5 steps) to 73 s (7 steps) on 16 vCPUs, summing to 3.7 min."]}}